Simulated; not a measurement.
{"material": "amorphous Y₀.₈Pr₀.₂O₁.₅ on monolayer MoS₂", "family": "amorphous insulators on monolayer channels", "design": {"channel": "MoS2", "host": "Y", "guest": "Pr", "share": 0.2, "nitrogen": 0}, "what": "one cell of amorphous Y₀.₈Pr₀.₂O₁.₅", "formula": "Pr8Y32O60", "method": "Quenched from the melt with the learned potential PET-MAD, which also gave the vibrations, and relaxed with its cell in r²SCAN (our DFT code). The gap with vibrations is from one snapshot, so its difference from the gap at rest is noisy. A gap is at Γ. It passes over one filled level for every 20 anions, and up to as many empty ones that are spread over fewer than ten atoms. The optical permittivity is from r²SCAN in VASP.", "check_against_measurements": {"summary": "This method failed its check, against 20 barriers for holes by photoemission on MoS₂ and WS₂ of one or more layers. A change of insulator was 1.31 eV off (root mean square), where 0.5 was allowed and predicting no change gives 1.28. The values were 1.0 eV off, and the worst, one each of TiO₂ and ZnO, 2.5 eV. Three changes of channel on silica were 0.95 eV off, against 0.57. Six conduction edges by internal photoemission were from 0.4 eV too low to 1.4 eV too high. These figures are from before hydrogen was tethered to the anions in the melt. The channel's gap, which the barrier for electrons subtracts, is unchecked, as are the density, the permittivity and the bonds.", "properties": {}}, "known_limit": "Where our DFT code holds a lanthanide's 4f shell in the core, it uses pslibrary's PAW files with an added f projector. That projector was set by agreement with VASP, so a repeat in VASP isn't wholly independent.", "caveats": ["The learned potential treated Pr as La. DFT has Pr with its 4f shell in the core, so the edges leave out any 4f levels.", "By our own rule, a cell is partly crystallised if its cations' strongest Bragg peak is over half a perfect crystal's. Glassy ones have 0.15 to 0.4 of it, and some lie between.", "The hybrid's gaps of these glasses can miss those of real films by about 2 eV either way. Silica's is 9.9 eV against a measured 8.9 (Afanas'ev and Stesmans, 2000)."], "quench_ps": 13.8, "partly_crystallised": false, "density_g_cm3": 5.156, "optical_permittivity_zz": 3.816, "gap_ev": {"r2scan": 3.968, "hse06": 4.947, "dielectric_dependent_pbe0": 5.787, "dielectric_dependent_pbe0_with_vibrations": 5.577}, "cations": {"Pr": {"anions_around": 6.5, "median_bond_angstrom": 2.415}, "Y": {"anions_around": 5.938, "median_bond_angstrom": 2.287}}, "largest_force_left_ev_angstrom": 0.048, "structure_from_learned_potential": {"lattice_angstrom": [[11.771, 0.0, 0.0], [0.0, 11.771, 0.0], [0.0, 0.0, 11.771]], "sites_fractional": [["O", 0.1106, 0.522, 0.4353], ["Y", 0.7047, 0.2729, 0.5902], ["Y", 0.7885, 0.0863, 0.1045], ["Y", 0.5693, 0.2836, 0.1494], ["O", 0.2977, 0.4809, 0.1935], ["O", 0.7424, 0.4444, 0.5457], ["O", 0.127, 0.1404, 0.5627], ["Y", 0.9933, 0.9064, 0.3196], ["Pr", 0.1327, 0.5148, 0.8086], ["Y", 0.5578, 0.2422, 0.8618], ["O", 0.6772, 0.5975, 0.8233], ["O", 0.727, 0.2172, 0.2237], ["Y", 0.3042, 0.9176, 0.9544], ["Y", 0.2568, 0.2528, 0.6509], ["O", 0.5668, 0.4779, 0.1109], ["O", 0.3876, 0.8959, 0.3272], ["O", 0.6824, 0.951, 0.2172], ["O", 0.5918, 0.6806, 0.2994], ["Y", 0.3361, 0.0651, 0.2201], ["O", 0.8436, 0.4696, 0.3039], ["Y", 0.9424, 0.1282, 0.5573], ["Pr", 0.4876, 0.0262, 0.6496], ["O", 0.625, 0.9231, 0.5007], ["O", 0.8828, 0.686, 0.9934], ["O", 0.8691, 0.272, 0.672], ["Y", 0.5204, 0.8319, 0.203], ["O", 0.7637, 0.9422, 0.9758], ["Y", 0.9382, 0.4432, 0.5973], ["O", 0.2232, 0.1487, 0.08], ["Y", 0.0584, 0.0564, 0.098], ["O", 0.6375, 0.1537, 0.0148], ["O", 0.4436, 0.6135, 0.6288], ["Y", 0.694, 0.5294, 0.3852], ["O", 0.172, 0.9582, 0.2428], ["O", 0.4418, 0.2744, 0.01], ["O", 0.9296, 0.1589, 0.9951], ["O", 0.3498, 0.6455, 0.3906], ["Y", 0.286, 0.5951, 0.0389], ["O", 0.4538, 0.8746, 0.8462], ["O", 0.1109, 0.9471, 0.9498], ["O", 0.8842, 0.7481, 0.3226], ["Y", 0.5748, 0.6067, 0.9767], ["Y", 0.0528, 0.7721, 0.9918], ["O", 0.9301, 0.9496, 0.4891], ["Y", 0.1159, 0.0335, 0.7838], ["O", 0.6044, 0.7796, 0.0423], ["Pr", 0.2304, 0.97, 0.5001], ["O", 0.7916, 0.1678, 0.4503], ["O", 0.3895, 0.7018, 0.1522], ["Pr", 0.7949, 0.8002, 0.5222], ["O", 0.6284, 0.0667, 0.7916], ["O", 0.1272, 0.7975, 0.4234], ["Y", 0.2491, 0.7683, 0.279], ["O", 0.9381, 0.0786, 0.7484], ["O", 0.1343, 0.6802, 0.1433], ["O", 0.2062, 0.4157, 0.9743], ["O", 0.2143, 0.6484, 0.6727], ["O", 0.6585, 0.6548, 0.5291], ["O", 0.9179, 0.633, 0.6069], ["Y", 0.5773, 0.9585, 0.9621], ["O", 0.5012, 0.1502, 0.2759], ["O", 0.5706, 0.1672, 0.5179], ["O", 0.9582, 0.8912, 0.1263], ["O", 0.9671, 0.3042, 0.4694], ["O", 0.5467, 0.4086, 0.3533], ["Y", 0.4406, 0.2573, 0.4204], ["Y", 0.4556, 0.5465, 0.2552], ["Y", 0.7977, 0.9792, 0.8029], ["Y", 0.3658, 0.7247, 0.7633], ["O", 0.9466, 0.4589, 0.7964], ["Pr", 0.0076, 0.5738, 0.2847], ["Y", 0.0686, 0.7462, 0.6218], ["O", 0.1406, 0.4143, 0.6416], ["Pr", 0.7912, 0.7862, 0.1318], ["O", 0.1418, 0.9074, 0.6592], ["Y", 0.2778, 0.5468, 0.5329], ["O", 0.6198, 0.355, 0.7347], ["O", 0.2828, 0.2319, 0.2993], ["Pr", 0.1471, 0.3209, 0.4197], ["Y", 0.6553, 0.0713, 0.3707], ["O", 0.4301, 0.9648, 0.0853], ["Y", 0.2091, 0.3337, 0.1489], ["O", 0.4149, 0.5946, 0.8947], ["O", 0.3799, 0.8674, 0.6031], ["O", 0.2398, 0.7426, 0.9251], ["O", 0.8152, 0.8209, 0.7215], ["O", 0.3507, 0.123, 0.5412], ["O", 0.2925, 0.0562, 0.8369], ["Y", 0.6083, 0.5312, 0.6702], ["O", 0.1295, 0.2305, 0.8069], ["O", 0.0362, 0.7001, 0.8123], ["O", 0.3978, 0.2454, 0.7683], ["Y", 0.8581, 0.6508, 0.8069], ["Y", 0.9506, 0.2614, 0.8366], ["Pr", 0.4937, 0.759, 0.4821], ["O", 0.055, 0.3617, 0.242], ["Y", 0.8817, 0.276, 0.3049], ["O", 0.3274, 0.3696, 0.5155], ["O", 0.9452, 0.0984, 0.245], ["Y", 0.2881, 0.2308, 0.919]]}, "structure_after_r2scan": {"lattice_angstrom": [[12.141, 0.114, -0.184], [0.114, 10.986, 0.276], [-0.184, 0.276, 11.92]], "sites_fractional": [["O", 0.085, 0.5347, 0.4836], ["Y", 0.719, 0.2711, 0.5847], ["Y", 0.7842, 0.1107, 0.0992], ["Y", 0.5632, 0.3017, 0.1392], ["O", 0.3243, 0.4565, 0.1608], ["O", 0.7583, 0.4512, 0.5421], ["O", 0.1316, 0.1421, 0.5464], ["Y", 0.9809, 0.9217, 0.3273], ["Pr", 0.1301, 0.5423, 0.8188], ["Y", 0.5495, 0.2757, 0.852], ["O", 0.6951, 0.61, 0.8048], ["O", 0.7184, 0.2343, 0.232], ["Y", 0.3252, 0.816, 0.9846], ["Y", 0.2535, 0.2328, 0.6697], ["O", 0.5324, 0.503, 0.0833], ["O", 0.3821, 0.9189, 0.3242], ["O", 0.679, 0.9718, 0.2124], ["O", 0.5827, 0.7044, 0.2936], ["Y", 0.3236, 0.0897, 0.222], ["O", 0.8259, 0.4884, 0.297], ["Y", 0.9552, 0.1169, 0.573], ["Pr", 0.5082, 0.0532, 0.6302], ["O", 0.618, 0.9377, 0.4918], ["O", 0.8639, 0.6896, 0.0042], ["O", 0.8668, 0.2484, 0.6962], ["Y", 0.516, 0.871, 0.1972], ["O", 0.7495, 0.9586, 0.9842], ["Y", 0.9371, 0.4531, 0.6131], ["O", 0.2105, 0.164, 0.0859], ["Y", 0.0584, 0.055, 0.0994], ["O", 0.6551, 0.2197, 0.0049], ["O", 0.4302, 0.6325, 0.6159], ["Y", 0.6866, 0.5477, 0.3878], ["O", 0.1601, 0.9804, 0.2639], ["O", 0.4276, 0.2733, 0.9994], ["O", 0.9308, 0.1418, 0.9733], ["O", 0.3411, 0.6525, 0.3754], ["Y", 0.3658, 0.4668, 0.9793], ["O", 0.4885, 0.7881, 0.8584], ["O", 0.1517, 0.9068, 0.0053], ["O", 0.8647, 0.7644, 0.3371], ["Y", 0.5868, 0.6291, 0.9398], ["Y", 0.0299, 0.7564, 0.0327], ["O", 0.9545, 0.9269, 0.5106], ["Y", 0.1221, 0.9456, 0.8082], ["O", 0.6004, 0.7851, 0.0563], ["Pr", 0.2427, 0.9829, 0.4872], ["O", 0.7995, 0.1429, 0.4577], ["O", 0.3735, 0.7469, 0.1519], ["Pr", 0.7815, 0.8219, 0.548], ["O", 0.6298, 0.0759, 0.7917], ["O", 0.1163, 0.7865, 0.4068], ["Y", 0.2355, 0.7825, 0.2683], ["O", 0.9764, 0.0522, 0.7529], ["O", 0.1112, 0.6696, 0.1793], ["O", 0.1896, 0.4048, 0.9624], ["O", 0.2035, 0.6463, 0.6659], ["O", 0.6503, 0.6668, 0.5324], ["O", 0.9111, 0.6588, 0.6225], ["Y", 0.5739, 0.9434, 0.9327], ["O", 0.4874, 0.1704, 0.2665], ["O", 0.5734, 0.1938, 0.4954], ["O", 0.9507, 0.892, 0.1371], ["O", 0.955, 0.3066, 0.4821], ["O", 0.537, 0.4369, 0.3482], ["Y", 0.4279, 0.2833, 0.4146], ["Y", 0.4458, 0.5732, 0.2344], ["Y", 0.8113, 0.0286, 0.8247], ["Y", 0.3418, 0.7672, 0.7279], ["O", 0.9474, 0.4786, 0.8032], ["Pr", 0.992, 0.592, 0.3149], ["Y", 0.062, 0.7525, 0.5774], ["O", 0.1098, 0.3639, 0.691], ["Pr", 0.7759, 0.7918, 0.1458], ["O", 0.1742, 0.8859, 0.647], ["Y", 0.2788, 0.5657, 0.527], ["O", 0.5965, 0.3423, 0.6885], ["O", 0.2648, 0.2446, 0.309], ["Pr", 0.135, 0.3259, 0.4339], ["Y", 0.6515, 0.0916, 0.361], ["O", 0.4272, 0.9866, 0.0498], ["Y", 0.1814, 0.3531, 0.1455], ["O", 0.4982, 0.4829, 0.8487], ["O", 0.3963, 0.8901, 0.5909], ["O", 0.2919, 0.6494, 0.9005], ["O", 0.7994, 0.8615, 0.7376], ["O", 0.3551, 0.1387, 0.5374], ["O", 0.3056, 0.9395, 0.8372], ["Y", 0.5907, 0.5375, 0.6766], ["O", 0.1671, 0.1502, 0.8249], ["O", 0.0419, 0.7459, 0.8437], ["O", 0.4022, 0.1856, 0.7784], ["Y", 0.863, 0.6722, 0.8135], ["Y", 0.0051, 0.2524, 0.826], ["Pr", 0.4921, 0.7718, 0.4686], ["O", 0.0446, 0.384, 0.2602], ["Y", 0.8758, 0.2893, 0.3139], ["O", 0.306, 0.3764, 0.5276], ["O", 0.9388, 0.1158, 0.2326], ["Y", 0.3156, 0.1261, 0.9332]]}, "run_times": ["r²SCAN and HSE06 on the channel in our DFT code, 2 runs (3 to 12 atoms): 8 to 30 s each on 16 vCPUs (AMD EPYC, Intel Xeon).", "melt, quench and vibrations of the glass with PET-MAD, 6 runs (100 atoms): 2,038 to 2,684 s each on 4 vCPUs (AMD EPYC).", "r²SCAN relaxation of the glass in our DFT code, 6 runs (100 atoms): 202 to 702 s each on 16 vCPUs (AMD EPYC).", "levels of the glass in our DFT code, once with HSE06 and twice with dielectric-dependent PBE0, 6 runs (100 atoms): 234 to 413 s each on 16 vCPUs (AMD EPYC, Intel Xeon).", "melt and quench of the film with PET-MAD, 16 runs (122 atoms): 1,255 to 2,001 s each on 4 vCPUs (AMD EPYC).", "relaxation of the sheet on the film with PET-MAD and D3, 16 runs (158 atoms): 314 to 650 s each on 4 vCPUs (AMD EPYC, Intel Xeon).", "r²SCAN+rVV10 relaxation of the stack in our DFT code, 15 runs (158 atoms): 95 to 262 s each on 16 vCPUs (AMD EPYC, Intel Xeon).", "r²SCAN+rVV10 relaxation of the stack in our DFT code, with no result as it stopped with an error, 2 runs: 25 to 27 s each on 16 vCPUs (AMD EPYC)."]}